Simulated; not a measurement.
{"series": "Added F atoms in amorphous In–Ga–Zn oxide (In:Ga:Zn = 4:1:1)", "what_changes": "the site", "about": "These values are gathered from the members' own records, and the series may have further members that aren't given here. A pair of members is compared in the methods that have both. The methods disagree on it if two put it in opposite orders, each by more than any stated margin, and it's otherwise too close to tell if one is within that margin. Signs are counted likewise. A percentage is null where the mean size is within the margin. Agreement between methods doesn't show that they're right.", "quantities": [{"quantity": "the formation energy at charge −1, in eV", "methods_and_checks": ["Plane-wave PAW DFT in our DFT code, in periodic amorphous cells of about 72 metal atoms that a learned potential quenched and r²SCAN relaxed. r²SCAN found the structures, and the hybrids are single points there. DD-PBE0 has 1/ε∞ of exact exchange, and HISS is a double range-separated hybrid. Each site is an O that was chosen at random, apart from its cell's others. \"HSE06, relaxed\" is no single point, but has each structure converged again in HSE06. At each charge DFT relaxed starting structures about the site. Where a first round of those gave a form of the wanted sort, with an even number of electrons, a learned potential proposed more. The lowest form of that sort was taken, which needn't be the lowest in the cell. Where hops were searched, it then settled, step by step, into any lower minimum that it reaches with its charge kept, either over less than 0.2 eV or, if that minimum is no hop away, by a way no higher than its lowest hop. The film wasn't annealed about it. Only the ion F⁻ was searched, between the film's atoms or in the place of an O that it pushes out. The first starts lay within about 3.5 Å of the chosen O, and were followed wherever they relaxed to. A formation energy has the Fermi level at the same method's conduction edge, counts F from ½F₂ at rest, and has Kumagai and Oba's correction for a charge's images. A site that has no such form, as one that traps nothing, has no value. At 30 sites of ten such defects in three compositions, r²SCAN's search was repeated with up to twice the starts and other random shakes. Of their 55 forms, 51 kept their energy within 0.05 eV. The other four differed by 0.3 to 0.5 eV (20 to 35% of r²SCAN's mean gap), two each way, so a search can miss a lower form. In cells four times as large, relaxed again in r²SCAN at the lower cutoff and with no new search, 55 formation energies moved by 0.13 eV, and 39 levels by 0.12 (root mean squares; both about 9% of that gap). Those of charged added O, of two holes and of two trapped electrons moved by up to 0.5. At the same structures, 16 r²SCAN levels differed in VASP by 0.04 eV, and 47 formation energies by 0.08 (root mean squares; 3 and 6% of that gap). No energy or level of this defect in an amorphous film was compared with a measurement, so those and their trends with composition are unchecked. In crystals, the enthalpies of making ZnF₂ and GaF₃ from their metals' oxides and F₂, with O₂ given off, were compared with measured ones, at 298 K and with r²SCAN's harmonic modes. HSE06's were 2.5% off (0.05 eV for each F; a root mean square), within our bar of 0.2 eV, r²SCAN's and DD-PBE0's 3%, and HISS's 6%. HSE06's gap of amorphous InGaZnO₄ is 21% under measured ones, and DD-PBE0's and HISS's are 8 to 9% over."], "members": [{"member": "cell 1, site 140", "note": "Its own metals are In3.", "r²SCAN": -2.84}, {"member": "cell 1, site 98", "note": "Its own metals are In3. A form of it settled lower while its hops were searched.", "r²SCAN": -2.77}, {"member": "cell 2, site 136", "note": "Its own metals are In2.", "r²SCAN": -2.98}, {"member": "cell 2, site 171", "note": "Its own metals are In2. A form of it settled lower while its hops were searched.", "r²SCAN": -2.98}, {"member": "cell 3, site 166", "note": "Its own metals are In2Zn. A form of it settled lower while its hops were searched.", "r²SCAN": -3.12}, {"member": "cell 3, site 84", "note": "Its own metals are In2.", "r²SCAN": -3.22}, {"member": "cell 4, site 133", "note": "Its own metals are In2.", "r²SCAN": -3.07}, {"member": "cell 4, site 168", "note": "Its own metals are In2. A form of it settled lower while its hops were searched.", "r²SCAN": -2.98}, {"member": "cell 5, site 103", "note": "Its own metals are In2.", "r²SCAN": -3.49}, {"member": "cell 5, site 151", "note": "Its own metals are GaZn.", "r²SCAN": -2.9}, {"member": "cell 6, site 170", "note": "Its own metals are InZn2. A form of it settled lower while its hops were searched.", "r²SCAN": -3.16}, {"member": "cell 6, site 86", "note": "Its own metals are In2Zn.", "r²SCAN": -3.23}, {"member": "cell 7, site 106", "note": "Its own metals are In3.", "r²SCAN": -3.14}, {"member": "cell 7, site 169", "note": "Its own metals are InGa.", "r²SCAN": -2.64}], "agreement": {"margin": 0.05, "all methods": {"on_each_member's_sign": {"agree": 14, "disagree": 0}, "on_each_pair's_order": {"agree": 67, "disagree": 12, "too_close_to_tell": 12}}}}, {"quantity": "the barrier of the lowest hop found at charge −1 (F moves to another place), in eV"}]}